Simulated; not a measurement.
{"formula": "YRu2", "space_group": "P6_3/mmc", "property": "electric field gradients and quadrupole couplings", "method": {"name": "r²SCAN", "program": "dft", "known_error": "In our tests on 74 crystals, none a known magnet or with a U, 83 quadrupole couplings lay typically 10% from the measured ones, but small ones can be far off, and in four salts with nearly degenerate d orbitals Fe's Mössbauer splittings were mostly 1.6 to 3 times too large."}, "notes": ["The gradients are those of the magnetic state, whose order, uneven filling of the orbitals or slight distortion can give a site a gradient or an asymmetry that the structure's symmetry forbids. An NQR line leaves out the hyperfine field of that order, which would split it."], "caution": "Some of these results are doubtful; see the notes after them.", "values": {"sites": null}, "structure": {"cell": {"a": 5.223, "c": 8.95}, "sites": [["Y", "4f", "1/3", "2/3", 0.0677], ["Ru", "2a", 0, 0, 0], ["Ru", "6h", 0.8296, 0.6592, 0.25]], "relaxed_in": "r²SCAN", "starting_structure": "a calculated one from the Materials Project"}, "ground_state": {"method": "r²SCAN", "program": "dft", "energy_above_hull_meV_per_atom": 0, "magnetic_order": "ferromagnetic", "kind_of_order_is_decided_in_this_method": false}, "notes_on_the_results": {"notes": ["The gradients are for atoms at rest. Vzz is the tensor's principal value of largest size, in 10²¹ V/m², and η its asymmetry. C_Q is the size of eQVzz/h, for ¹⁰¹Ru, which has spin 5/2 and Q = +460 mb (Stone, IAEA, INDC(NDS)-0833, 2021). A site's number counts its element's sites in the structure's order. None is given as a value, since a gradient at Ru didn't settle.", "At Ru1, Vzz = −6.27 along c and η = 0, so ¹⁰¹Ru has C_Q = 69.8 MHz and its highest NQR line at 20.9 MHz.", "The gradient at Ru2 didn't settle, since its Vzz of about −1.33 changes by 0.70 on a coarser mesh of k-points.", "By Löwdin's projections, Ru1's d orbitals hold 7.35 electrons, and dxy + dx²−y² − (dxz + dyz)/2 − dz² is +0.22, with z along the axis of Vzz. These counts move charge from anions to cations, so they compare only between sites with like neighbours, and to about 0.03 electron. A positive imbalance makes Vzz more positive, but uneven p orbitals, which aren't counted, often outweigh it.", "Vzz at other sites: Y −0.39.", "At another element's site that isn't called unsure, a coarser mesh of k-points may change the gradient by up to a quarter, or by 0.04 × 10²¹ V/m² where it is small.", "The remaining notes are on the crystal's structure and ground state.", "Learned potentials relaxed some other structures of this formula and put them higher, and DFT didn't calculate them, so one may still be lower.", "The magnetic order is undecided, since the lowest states are too close to rank with confidence. DFT often gives a metal weak moments that the real one lacks, so this one's may not be real."]}, "run_times": {"this_property": ["r²SCAN single point with electric field gradients, 2 runs (12 atoms, spin-polarised): 26 s (600 k-points) and 54 s (1,008 k-points) on 16 vCPUs (AMD EPYC).", "r²SCAN single point (12 atoms, 600 k-points, spin-polarised): 40 s on 16 vCPUs (AMD EPYC).", "Together these used 32 vCPU-minutes."]}}